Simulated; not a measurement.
{"formula": "Ti2SnO6", "space_group": "P-31m", "property": "point defect", "of": {"defect": "Nb on Ti's site"}, "method": {"name": "DD-RSH-CAM supercell at one k-point, with the atoms held where r²SCAN left them after a search in PBEsol, and corrected for its size", "program": "VASP 6.6.1, with our DFT code for the band gap and the permittivities, and pydefect 0.10.1 for the correction", "known_error": "Seventeen donors' levels were 0.19 eV from measured ones on average, but the six deeper than 0.1 eV were 0.4 off and the worst 1.7."}, "notes": ["Charges from +1 to −1 were calculated, in a supercell of 72 atoms whose images lie 10.0 Å apart. There, at one mean-value k-point, away from Γ, VASP relaxed nine defect structures with PBEsol, and then, with r²SCAN, the best at each charge that the defect held. A relaxation stops, often at its first step in the second functional, once it is predicted to gain under 4 meV more in the first or 8 meV in the second, and that gain is counted. One that runs out of steps may have up to 50 meV left. The size correction (after Kumagai and Oba) uses a static permittivity of 18 to 58 by axis.", "The remaining notes are on the crystal's structure and ground state.", "The gap in r²SCAN is typically 20 to 30% too narrow, by our tests."], "caution": "Some of these results are doubtful; see the notes after them.", "values": {"stable_charges": null, "transition_levels": null}, "structure": {"cell": {"a": 5.012, "c": 4.449}, "sites": [["Ti", "2c", "1/3", "2/3", 0], ["Sn", "1b", 0, 0, 0.5], ["O", "6k", 0.3435, 0, 0.2356]], "relaxed_in": "r²SCAN", "starting_structure": "a calculated one from the Alexandria database"}, "ground_state": {"method": "r²SCAN", "program": "our DFT code", "energy_above_hull_meV_per_atom": 45, "magnetic_order": "none"}, "notes_on_the_results": {"notes": ["VASP then ran DD-RSH-CAM on two of the defect's structures and on the perfect cell, with the atoms held. Those are the states that were stable in r²SCAN or might become so, with any other spin that lay lowest in PBEsol but that neither of the two could hold, and the hybrid hasn't tested any other charge. The valence-band top is the perfect cell's highest level, moved by r²SCAN's step from its k-point to the true top, and the gap of 4.4 eV is DD-RSH-CAM's by our DFT code. These values leave out spin–orbit coupling, which hardly changes the ground state's gap. DD-RSH-CAM's share of exact exchange falls from 100% at short range to 18% at long range, which is the inverse of the crystal's electronic permittivity, and is half way between at 0.3 Å. Where a band edge is made of d levels whose shell isn't full, DD-RSH-CAM's gap can be far too wide: by 1 to 3 eV in the monoxides from MnO to NiO (Liu et al., 2020, J. Phys.: Condens. Matter 32, 015502). In our tests it is 0.7 eV too wide in TiO₂, whose shell is empty, and in LiCoO₂, whose cobalt has no moment, it is 6.5 eV where HSE06 gives 4.2.", "Its levels in DD-RSH-CAM aren't settled, since at a charge of 0 a carrier has a wide orbital, which in so small a cell gains up to 0.3 eV too much by exchange with itself.", "Counting from the valence-band top, the study from r²SCAN's energies, in HSE06's gap of 3.5 eV, has (+1/0) shallow, under 0.01 eV from the conduction-band bottom by a hydrogen-like model.", "These further numbers aren't settled. By DD-RSH-CAM's own states, at +1 and 0, (+1/0) lies 0.28 eV below the conduction-band bottom. The energy of so spread an electron depends on the cell. At its one k-point, the perfect crystal's lowest empty level lies 0.36 eV above the conduction-band bottom, and the electron gains up to 0.35 eV by exchange with itself."]}, "run_times": {"this_property": ["Our DFT code, r²SCAN DFPT permittivity and Born charges with their ground state (9 atoms, 150 k-points, further k-points of its own for the field's response): 13 s on 4 vCPUs (Intel Xeon 6975P-C).", "Our DFT code, RPA@r²SCAN dielectric matrix at one q-point with its ground state (9 atoms, 2×2×2 k-mesh, 869 empty bands, 150 eV screening cutoff): 7 s on 4 vCPUs (AMD EPYC).", "Our DFT code, DD-RSH-CAM single point (9 atoms, 5×5×5 k-mesh): 17 s on 16 vCPUs (Intel Xeon).", "Our DFT code, DD-RSH-CAM's screened stand-in single point with band energies (9 atoms, 5×5×5 k-mesh, bands at 5 k-points): 53 s on 16 vCPUs (Intel Xeon).", "Our DFT code, r²SCAN single point (9 atoms, 5×5×5 k-mesh): 5 s on 4 vCPUs (Intel Xeon 6975P-C).", "Our DFT code, HSE06 single point with band energies (9 atoms, 5×5×5 k-mesh, bands at 5 k-points): 22 s on 16 vCPUs (AMD EPYC).", "Our DFT code, r²SCAN single point with band energies (9 atoms, 252 k-points, bands at 4 k-points): 5 s on 4 vCPUs (Intel Xeon 6975P-C).", "Our DFT code, r²SCAN DFPT Γ-point phonons, permittivity and Born charges with their ground state (9 atoms, 150 k-points, further k-points of its own for the field's response): 42 s on 4 vCPUs (Intel Xeon 6975P-C).", "pydefect, finite-size charge corrections, 11 runs: 2 to 3 s each on 4 vCPUs, summing to 26 s.", "Its runs, timed or not, include those on the perfect crystal, and the semilocal search for the defect's structures."]}}